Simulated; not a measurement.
{"formula": "Sr2RhTaO6", "space_group": "I4/m", "property": "point defect", "of": {"defect": "Sr on Rh's site"}, "method": {"name": "HSE06 supercell at one k-point, with the atoms held where r²SCAN left them after a search in PBEsol, and corrected for its size", "program": "VASP 6.6.1, with our DFT code for the band gap and the permittivities, and pydefect 0.10.1 for the correction"}, "notes": ["Charges from +1 to −1 were calculated, in a supercell of 60 atoms whose images lie 9.7 Å apart. There, at one mean-value k-point, away from Γ, VASP relaxed nine defect structures with PBEsol, and then, with r²SCAN, the best at each charge that the defect held. A relaxation stops, often at its first step in the second functional, once it is predicted to gain under 4 meV more in the first or 8 meV in the second, and that gain is counted. One that runs out of steps may have up to 50 meV left. The size correction (after Kumagai and Oba) uses a static permittivity of 18 to 21 by axis.", "Only the nearest neighbours are listed, so longer bonds may be left out.", "In such a compound of Rh and Ta, HSE06's gap may be too wide as well as too narrow, and the levels' depths err with it.", "The remaining notes are on the crystal's structure and ground state.", "In our tests on compounds of Rh, Ir, Pd, Pt or Au with oxygen or a halogen, the gap in r²SCAN was typically 30 to 50% narrower than HSE06's, which may itself be too wide."], "caution": "Some of these results are doubtful; see the notes after them.", "values": {"host_band_gap_eV": 3.02, "stable_charges": null, "transition_levels": [{"charges": "0/-1", "above_valence_band_eV": null, "below_conduction_band_eV": null}]}, "structure": {"cell": {"a": 5.593, "c": 8.001}, "sites": [["Sr", "4d", 0, 0.5, 0.25], ["Rh", "2a", 0, 0, 0], ["Ta", "2b", 0, 0, 0.5], ["O", "4e", 0, 0, 0.2534], ["O", "8h", 0.2157, 0.2913, 0]], "relaxed_in": "r²SCAN", "starting_structure": "a calculated one, made by putting other elements into a structure from the Materials Project or the Crystallography Open Database and relaxing it with the learned potential PET-OMat"}, "ground_state": {"method": "r²SCAN", "program": "our DFT code", "energy_above_hull_meV_per_atom": 0, "magnetic_order": "none"}, "notes_on_the_results": {"notes": ["VASP then ran HSE06 on two of the defect's structures and on the perfect cell, with the atoms held. Those are the states that were stable in r²SCAN or might become so, and the hybrid hasn't tested any other charge. The valence-band top is the perfect cell's highest level, moved by r²SCAN's step from its k-point to the true top, and the gap of 3.0 eV is HSE06's by our DFT code. These values leave out spin–orbit coupling, which narrows the ground state's gap by 0.04 eV.", "The study in r²SCAN has these doubts. A hole traps itself beside it by 0.24 eV, and in the perfect crystal by 0.22 eV, so the defect hardly binds it, and the energy and levels at a charge of 0 aren't counted. The hybrid ran only on its structures, so a level beside a charge of 0 isn't settled here either.", "A carrier is widely spread in the hybrid. In so small a cell its exchange with itself and the size correction then make its level too deep, so that isn't settled. In our tests such acceptors came out 0.15 to 0.35 eV deeper than measured.", "As the Fermi level rises through the gap, the defect's charge seems to go from 0 to −1. (0/−1) isn't settled, and came out 0.28 eV above the valence-band top and 2.74 eV below the conduction-band bottom. No positive state was found to be stable in the gap (but no starting structure put a second hole into the first one's distortion).", "Counting from the valence-band top, the study from r²SCAN's energies, in the same gap, has (0/−1) at 0.24 eV. That study's energy at a charge of 0 isn't plain r²SCAN's, whose self-interaction tends to spread a carrier. The trapped hole's energy is taken from its orbital, as calculated in the same structure without that carrier. Not all of that study's levels are settled.", "At a charge of −1, it has 6 O at 2.27 Å, where Rh had 6 O at 2.03 Å. At a charge of 0, with one unpaired electron and 55% of the atoms' spin on one Rh, it has 6 O at 2.27 Å, where Rh had 6 O at 2.03 Å.", "At a charge of 0 a carrier has a wide orbital, which in so small a cell gains up to 0.17 eV too much by exchange with itself, so it may be bound that much less.", "Another form of this crystal is 1 meV per atom lower, so this one may be unstable to a distortion that this supercell can't hold."], "on_the_method": {"known_error": "This sort of defect wasn't checked systematically, but donors' levels deeper than 0.1 eV were 0.3 eV from measured ones on average, and anion vacancies' 0.5 eV."}}, "run_times": {"this_property": ["Our DFT code, HSE06 single point with band energies (10 atoms, 4×4×4 k-mesh, bands at 3 k-points): 24 s on 16 vCPUs (AMD EPYC).", "Our DFT code, r²SCAN single point with band energies (10 atoms, 6×6×6 k-mesh, bands at 4 k-points): 12 s on 4 vCPUs (AMD EPYC).", "Our DFT code, r²SCAN DFPT Γ-point phonons, permittivity and Born charges with their ground state (10 atoms, 5×5×5 k-mesh, further k-points of its own for the field's response): 26 s on 16 vCPUs (AMD EPYC).", "pydefect, finite-size charge corrections, 12 runs: 2 to 3 s each on 4 vCPUs (AMD EPYC), summing to 26 s.", "Its runs, timed or not, include those on the perfect crystal, and the semilocal search for the defect's structures."]}}